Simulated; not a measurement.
{"series": "The ions of M(acac)(C2H4), in the gas", "what_changes": "the central atom, M", "about": "These values are gathered from the members' own records, and the series may have further members that aren't given here. A pair of members is compared in the methods that have both. The methods disagree on it if two put it in opposite orders, each by more than any stated margin, and it's otherwise too close to tell if one is within that margin. Signs are counted likewise. A percentage is null where the mean size is within the margin. Agreement between methods doesn't show that they're right.", "quantities": [{"quantity": "the vertical ionisation energy, in eV", "methods_and_checks": ["Single points in PySCF, in a triple-zeta basis with diffuse functions (quadruple zeta for CCSD(T)), on ωB97X-D3(BJ) structures, with a shared spin–orbit shift and, unless the value is vertical, zero-point energy. A member may never have been made. The check that follows covers only the members that are marked as within it. On 24 measured vertical ionisation energies of transition metals' compounds (d⁰ and d¹⁰ halides and oxides, metallocenes and two carbonyls), ωB97M-V is off by a mean of 0.22 eV (2.3%), which passes the limit of 5% that was set beforehand, as do its trends."], "members": [{"member": "Co(acac)(C2H4)", "note": "In the reference determinant of B2GP-PLYP-D3(BJ), Co(acac)(C2H4) is a mixture of spins (⟨S²⟩ is 2.52, against 2.00 for a pure triplet), which makes B2GP-PLYP-D3(BJ) less sure.", "ωB97M-V": 7.22, "PBE0-D3(BJ)": 7.16, "r²SCAN-D4": 7.18, "B2GP-PLYP-D3(BJ)": 7.03}, {"member": "Rh(acac)(C2H4)", "ωB97M-V": 7.21, "PBE0-D3(BJ)": 7.06, "r²SCAN-D4": 6.99, "B2GP-PLYP-D3(BJ)": 7.31}, {"member": "Ir(acac)(C2H4)", "ωB97M-V": 6.89, "PBE0-D3(BJ)": 6.84, "r²SCAN-D4": 6.82, "B2GP-PLYP-D3(BJ)": 7.05}, {"member": "Cu(acac)(C2H4)", "note": "In r²SCAN-D4, Cu(acac)(C2H4)⁺ at the neutral's structure slid away from the electronic state that it started in.", "ωB97M-V": 8.09, "PBE0-D3(BJ)": 7.97, "r²SCAN-D4": 7.79, "B2GP-PLYP-D3(BJ)": 8.24}], "agreement": {"margin": 0.05, "all methods": {"on_each_member's_sign": {"agree": 4, "disagree": 0}, "on_each_pair's_order": {"agree": 4, "disagree": 1, "too_close_to_tell": 1}}, "PBE0-D3(BJ) against ωB97M-V": {"on_each_member's_sign": {"agree": 4, "disagree": 0}, "on_each_pair's_order": {"agree": 5, "disagree": 0, "too_close_to_tell": 1}, "mean_difference": -0.095, "mean_absolute_difference_as_percent_of_the_mean_size": 1.3, "mean_absolute_difference_in_changes_between_members_as_percent_of_their_mean_size": 10.0}, "r²SCAN-D4 against ωB97M-V": {"on_each_member's_sign": {"agree": 4, "disagree": 0}, "on_each_pair's_order": {"agree": 5, "disagree": 0, "too_close_to_tell": 1}, "mean_difference": -0.157, "mean_absolute_difference_as_percent_of_the_mean_size": 2.1, "mean_absolute_difference_in_changes_between_members_as_percent_of_their_mean_size": 25.8}, "B2GP-PLYP-D3(BJ) against ωB97M-V": {"on_each_member's_sign": {"agree": 4, "disagree": 0}, "on_each_pair's_order": {"agree": 4, "disagree": 0, "too_close_to_tell": 2}, "mean_difference": 0.055, "mean_absolute_difference_as_percent_of_the_mean_size": 2.0, "mean_absolute_difference_in_changes_between_members_as_percent_of_their_mean_size": 30.5}}}, {"quantity": "the adiabatic ionisation energy, in eV", "methods_and_checks": ["Single points in PySCF, in a triple-zeta basis with diffuse functions (quadruple zeta for CCSD(T)), on ωB97X-D3(BJ) structures, with a shared spin–orbit shift and, unless the value is vertical, zero-point energy. A member may never have been made. Each ion has the lowest form that any start reached. Other isomers weren't searched for, and may lie lower. The check that follows covers only the members that are marked as within it. On 23 measured adiabatic ionisation energies of transition metals' compounds (small oxides, carbonyls, Cp compounds and three monofluorides), ωB97M-V is off by a mean of 0.22 eV (2.9%), which passes the limit of 5% that was set beforehand, as do its trends."], "members": [{"member": "Co(acac)(C2H4)", "note": "In the reference determinant of B2GP-PLYP-D3(BJ), Co(acac)(C2H4) is a mixture of spins (⟨S²⟩ is 2.52, against 2.00 for a pure triplet), which makes B2GP-PLYP-D3(BJ) less sure.", "ωB97M-V": 6.49, "PBE0-D3(BJ)": 6.47, "r²SCAN-D4": 6.66, "B2GP-PLYP-D3(BJ)": 6.24}, {"member": "Rh(acac)(C2H4)", "ωB97M-V": 7.01, "PBE0-D3(BJ)": 6.93, "r²SCAN-D4": 6.9, "B2GP-PLYP-D3(BJ)": 7.16}, {"member": "Ir(acac)(C2H4)", "ωB97M-V": 6.79, "PBE0-D3(BJ)": 6.77, "r²SCAN-D4": 6.77, "B2GP-PLYP-D3(BJ)": 6.96}, {"member": "Cu(acac)(C2H4)", "ωB97M-V": 7.69, "PBE0-D3(BJ)": 7.7, "r²SCAN-D4": 7.77, "B2GP-PLYP-D3(BJ)": 7.87}], "agreement": {"margin": 0.05, "all methods": {"on_each_member's_sign": {"agree": 4, "disagree": 0}, "on_each_pair's_order": {"agree": 6, "disagree": 0}}, "PBE0-D3(BJ) against ωB97M-V": {"on_each_member's_sign": {"agree": 4, "disagree": 0}, "on_each_pair's_order": {"agree": 6, "disagree": 0}, "mean_difference": -0.0275, "mean_absolute_difference_as_percent_of_the_mean_size": 0.5, "mean_absolute_difference_in_changes_between_members_as_percent_of_their_mean_size": 7.1}, "r²SCAN-D4 against ωB97M-V": {"on_each_member's_sign": {"agree": 4, "disagree": 0}, "on_each_pair's_order": {"agree": 6, "disagree": 0}, "mean_difference": 0.03, "mean_absolute_difference_as_percent_of_the_mean_size": 1.4, "mean_absolute_difference_in_changes_between_members_as_percent_of_their_mean_size": 24.6}, "B2GP-PLYP-D3(BJ) against ωB97M-V": {"on_each_member's_sign": {"agree": 4, "disagree": 0}, "on_each_pair's_order": {"agree": 6, "disagree": 0}, "mean_difference": 0.0625, "mean_absolute_difference_as_percent_of_the_mean_size": 2.7, "mean_absolute_difference_in_changes_between_members_as_percent_of_their_mean_size": 34.3}}}, {"quantity": "the adiabatic electron affinity, in eV", "methods_and_checks": ["Single points in PySCF, in a triple-zeta basis with diffuse functions (quadruple zeta for CCSD(T)), on ωB97X-D3(BJ) structures, with a shared spin–orbit shift and, unless the value is vertical, zero-point energy. A member may never have been made. Each ion has the lowest form that any start reached. Other isomers weren't searched for, and may lie lower. The check that follows covers only the members that are marked as within it. On 36 measured adiabatic electron affinities of transition metals' compounds (mostly oxides and carbonyls, with only two halides), ωB97M-V is off by a mean of 0.20 eV (9.8%), which passes the limit of 12% that was set beforehand, as do its trends."], "members": [{"member": "Co(acac)(C2H4)", "note": "In the reference determinant of B2GP-PLYP-D3(BJ), Co(acac)(C2H4) is a mixture of spins (⟨S²⟩ is 2.52, against 2.00 for a pure triplet), which makes B2GP-PLYP-D3(BJ) less sure. In the reference determinant of B2GP-PLYP-D3(BJ), Co(acac)(C2H4)⁻ is a mixture of spins (⟨S²⟩ is 1.24, against 0.75 for a pure doublet), which makes B2GP-PLYP-D3(BJ) less sure.", "ωB97M-V": 0.21, "PBE0-D3(BJ)": 0.12, "r²SCAN-D4": 0.37, "B2GP-PLYP-D3(BJ)": 0.69}, {"member": "Rh(acac)(C2H4)", "ωB97M-V": 1.05, "PBE0-D3(BJ)": 1.02, "r²SCAN-D4": 1.0, "B2GP-PLYP-D3(BJ)": 0.96}, {"member": "Ir(acac)(C2H4)", "ωB97M-V": 1.24, "PBE0-D3(BJ)": 1.17, "r²SCAN-D4": 1.21, "B2GP-PLYP-D3(BJ)": 1.17}, {"member": "Cu(acac)(C2H4)", "note": "The lowest form found of Cu(acac)(C2H4)⁻ doesn't hold its electron in ωB97M-V."}], "agreement": {"margin": 0.05, "all methods": {"on_each_member's_sign": {"agree": 3, "disagree": 0}, "on_each_pair's_order": {"agree": 3, "disagree": 0}}, "PBE0-D3(BJ) against ωB97M-V": {"on_each_member's_sign": {"agree": 3, "disagree": 0}, "on_each_pair's_order": {"agree": 3, "disagree": 0}, "mean_difference": -0.0633, "mean_absolute_difference_as_percent_of_the_mean_size": 7.6, "mean_absolute_difference_in_changes_between_members_as_percent_of_their_mean_size": 5.8}, "r²SCAN-D4 against ωB97M-V": {"on_each_member's_sign": {"agree": 3, "disagree": 0}, "on_each_pair's_order": {"agree": 3, "disagree": 0}, "mean_difference": 0.0267, "mean_absolute_difference_as_percent_of_the_mean_size": 9.6, "mean_absolute_difference_in_changes_between_members_as_percent_of_their_mean_size": 20.4}, "B2GP-PLYP-D3(BJ) against ωB97M-V": {"on_each_member's_sign": {"agree": 3, "disagree": 0}, "on_each_pair's_order": {"agree": 3, "disagree": 0}, "mean_difference": 0.107, "mean_absolute_difference_as_percent_of_the_mean_size": 25.6, "mean_absolute_difference_in_changes_between_members_as_percent_of_their_mean_size": 55.3}}}, {"quantity": "the peak of the total cross section for ionisation by electrons, in Å²", "methods_and_checks": ["The binary-encounter-Bethe (BEB) model, on PySCF's Hartree–Fock orbitals with its threshold moved to DFT's ionisation energy, or on G₀W₀'s levels from ωB97X-D3(BJ). Both have core potentials beyond Ne. On 1 measured peak cross section of a transition metal's compound, BEB on Hartree–Fock's levels is off by 0.30 Å² (2.0%), but that is too few to judge."], "members": [{"member": "Co(acac)(C2H4)", "note": "In the reference determinant of B2GP-PLYP-D3(BJ), Co(acac)(C2H4) is a mixture of spins (⟨S²⟩ is 2.52, against 2.00 for a pure triplet), which makes B2GP-PLYP-D3(BJ) less sure.", "BEB on Hartree–Fock's levels": 21.2, "BEB on G₀W₀'s levels": 25.7}, {"member": "Rh(acac)(C2H4)", "BEB on Hartree–Fock's levels": 25.2, "BEB on G₀W₀'s levels": 30.1}, {"member": "Ir(acac)(C2H4)", "BEB on Hartree–Fock's levels": 26.2, "BEB on G₀W₀'s levels": 31.0}, {"member": "Cu(acac)(C2H4)", "BEB on Hartree–Fock's levels": 20.6, "BEB on G₀W₀'s levels": 25.0}], "agreement": {"BEB on G₀W₀'s levels against BEB on Hartree–Fock's levels": {"on_each_member's_sign": {"agree": 4, "disagree": 0}, "on_each_pair's_order": {"agree": 6, "disagree": 0}, "mean_difference": 4.65, "mean_absolute_difference_as_percent_of_the_mean_size": 20.0, "mean_absolute_difference_in_changes_between_members_as_percent_of_their_mean_size": 8.7}}}, {"quantity": "the mean static electronic polarisability, in Å³", "methods_and_checks": ["ωB97M-V without its VV10 term, in PySCF, with all electrons in x2c-TZVPPall and diffuse functions. The polarisability is the electronic part alone, from the dipole in small static fields. The check that follows covers only the members that are marked as within it. On 16 measured polarisabilities (of hydrides, halides, three metallocenes and OsO4), ωB97M-V is off by a mean of 0.31 Å³ (3.6%), which passes the limit of 6% that was set beforehand, as do its trends."], "members": [{"member": "Co(acac)(C2H4)", "note": "In the reference determinant of B2GP-PLYP-D3(BJ), Co(acac)(C2H4) is a mixture of spins (⟨S²⟩ is 2.52, against 2.00 for a pure triplet), which makes B2GP-PLYP-D3(BJ) less sure.", "ωB97M-V": 18.7}, {"member": "Rh(acac)(C2H4)", "ωB97M-V": 19.8}, {"member": "Ir(acac)(C2H4)", "ωB97M-V": 20.4}, {"member": "Cu(acac)(C2H4)", "ωB97M-V": 18.0}]}]}